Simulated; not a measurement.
{"formula": "SrNi(SO4)2", "space_group": "R-3", "property": "barrier to an ion's migration", "of": {"ion": "Sr", "charge": 2, "mechanism": "vacancy", "path": "the easiest"}, "method": {"name": "r²SCAN+U (U = 2.4 eV on Ni) in a supercell, on paths from nudged elastic bands in the learned potential PET-OMat", "program": "The DFT code, with UPET 0.3.1 and ASE 3.30 for the paths", "known_error": ""}, "notes": ["The barrier is the least energy, above the lowest form of one isolated vacancy, at which the hops that were found join into an endless path. The energy to make the vacancy, its binding to other defects, and zero-point motion are left out.", "The supercell has 48 atoms and repeats every 9.0 Å, with the crystal's lattice held. The vacancy is made by removing Sr²⁺, against a uniform background charge, so no polaron goes with it.", "The potential's own figures come from structures that the learned potential PET-OMat relaxed and DFT didn't. The potential was trained on PBE, and has no notion of charge.", "The search follows a limited number of forms and hops, and can miss a lower path.", "Fixed settings of the search for hops, unless a run says otherwise: BFGS relaxes the defect's forms to 0.015 eV/Å or for 150 steps, whichever comes first. Each hop is first relaxed halfway along, in up to 5 of the roomiest ways past the atoms in between. Only hops that may bear on a barrier, and a few more, get a band, by one of those ways. Another way gets one only if its middle lies below that band's top, so a lower way can be missed. A band starts with 5 to 9 images between its ends, and has springs of 1 eV/Å² and the improved tangent. FIRE moves it to 0.3 eV/Å or for 25 steps, and then, with its top image climbing and looser limits for the others, to 0.04 eV/Å or for 80 steps. A band that passes a resting place is split there. A top image that hasn't settled is then moved on its own, by BFGS. A hop is given up if its ends relax to other places, if over 0.12 eV/Å is left on its top image, or if an atom jumps over 2.2 Å between images. In a larger cell BFGS relaxes each form and saddle to 0.01 eV/Å or for 110 steps, with a saddle kept from moving along its unstable mode, or along its band if none is found. It counts as lost there if its fastest atom's distance to one of its 4 nearest neighbours changes by over 0.3 Å. Any band still running 120 minutes into the search is stopped, and so is any relaxation at 180 minutes.", "Fixed settings of the denser bands in PET-OMat: up to 12 hops that still have no saddle, and may decide the easiest path or the barrier that was asked for, get such bands from two starts, and keep the lower. Those have 7 to 35 images between their ends, whatever number the run has set, and springs of 5 eV/Å². FIRE moves them whole for up to 250 steps, and only then do their top images climb, by BFGS. They are given up 220 minutes into the search, and in this potential the search's other two limits on time are 180 minutes longer than usual.", "Fixed settings of DFT's correction of a hop: it takes up to 10 quasi-Newton steps, which start from the potential's force constants and move no atom over 0.2 Å. They end once the next is predicted to change the energy by under 0.02 eV, or 0.06 after the last that is allowed, and that change is added. A saddle whose first forces reach 0.15 eV/Å (rms) is also tested by a step off it, if any step is left.", "The remaining notes are on the crystal's structure and ground state.", "In our tests on oxides of divalent Mn or Ni, the gap in r²SCAN with a U was mostly too narrow, by up to 1.8 eV.", "r²SCAN+U can choose the wrong magnetic order, or give one to a crystal that really has none."], "caution": "Some of these results are doubtful; see the notes after them.", "values": {"barrier_eV": 3.38, "path_crosses_the_crystal": "in the ab plane", "hops_calculated_in_DFT": [{"between": "two Sr sites", "length_Å": 4.76, "direction": "along a", "saddle_above_the_lowest_form_eV": 3.38}], "neighbours_of_the_moving_ion": {"at_the_limiting_saddle": "6 O at 2.30 to 2.57 Å, 1 more O at 2.70 Å and 3 S at 2.83 to 3.08 Å", "nearest_other_atom_there": "O at 2.98 Å", "nearest_O_when_it_is_on_its_lattice_site": "12 at 2.78 to 2.87 Å"}, "by_the_learned_potential_alone": {"barrier_without_size_correction_eV": 3.11, "energies_along_the_limiting_hop_without_size_correction_eV": [0.0, 0.35, 1.29, 2.23, 2.75, 2.99, 3.11, 2.33, 1.01, 0.29, 0.0], "limiting_hop_bows_by_Å": 1.0}}, "structure": {"cell": {"a": 4.764, "c": 21.249}, "sites": [["Sr", "3a", 0, 0, 0], ["Ni", "3b", 0, 0, 0.5], ["S", "6c", 0, 0, 0.2459], ["O", "6c", 0, 0, 0.3158], ["O", "18f", 0.0083, 0.3002, 0.225]], "relaxed_in": "r²SCAN+U (U = 2.4 eV on Ni)", "starting_structure": "a calculated one from the Alexandria database"}, "ground_state": {"method": "r²SCAN+U", "program": "dft", "energy_above_hull_meV_per_atom": 23, "magnetic_order": "ferromagnetic", "kind_of_order_is_decided_in_this_method": false}, "notes_on_the_results": {"notes": ["The barrier isn't corrected for the strain between the defect and its periodic copies, which is often worth 0.1 eV. The potential's correction, from a cell of 288 atoms (15.2 Å), wasn't applied, since not every form and saddle could be followed into that cell. By a sum over point charges, the charge's interaction with its copies makes the barrier too high by about 2.3 eV divided by the static permittivity, which wasn't calculated.", "The supercell's net moment is 8.0 μB with the vacancy at rest, and 8.0 at the saddle. Each was started from one pattern of spins, and other states of the spins or orbitals, which weren't searched, could shift the barrier.", "On the potential's vacancy and saddle, r²SCAN+U found forces of 0.51 eV/Å (rms). Relaxing them in r²SCAN+U moved atoms by up to 0.14 Å. That took 2 steps for the vacancy and 4 steps for the saddle.", "No barrier is given for all three directions, since Sr's sites don't join up in all three directions by hops of up to 6.5 Å, the longest that the search follows in so small a supercell.", "The potential's own barrier is rough, as any over 3 eV is, since a potential learns few cells that are so squeezed. To the potential this lattice is squeezed, with a mean pressure of 2.9 GPa, which can shift its own values. PET-OMat learned the oxides and fluorides of Ni with a Hubbard U. PET-OMat takes no spins as input, and learned mostly from parallel ones.", "In the supercell the potential has 3.11 eV for the saddle that limits its own easiest path, and on the same structures, with no atom moved, a second potential, MACE-MPA-0, has 3.47 eV.", "The remaining notes are on the crystal's structure and ground state.", "The magnetic order is undecided, since the lowest states are too close to rank with confidence."]}, "run_times": {"this_property": ["The learned potential PET-OMat, relaxations and nudged elastic bands for a vacancy's hops, then single points of the smaller cell in MACE-MPA-0 (47 atoms, at least 1 path, minima and saddles relaxed again with 287 atoms): 3.2 min on 16 vCPUs (AMD EPYC).", "The learned potential PET-OMat, finite-difference Hessian to precondition DFT's steps, 2 runs (47 atoms): 25 to 27 s each on 4 vCPUs (AMD EPYC).", "r²SCAN+U single point, 9 runs (47 atoms, 1 k-point, spin-polarised, charged cell): 19 to 32 s each on 4 vCPUs, summing to 3.9 min.", "Together these used 70 vCPU-minutes."]}}